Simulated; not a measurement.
{"film": "amorphous InGaZnO₄ of low density (5.24 g/cm³)", "defect": "one H in an oxygen vacancy", "method": "Plane-wave PAW DFT in VASP 6.6.1, with the potentials In_d, Ga_d_GW, Zn, O and H, at 450 eV, in a periodic amorphous cell of about 72 metal atoms, made self-consistent at the one k-point (¼, ¼, ¼). Each run begins with a rough one in PBEsol, which in a charged cell gives a BRMIX warning, as it starts from neutral atoms. Every run is a single point at a structure that r²SCAN relaxed in our DFT code, in a cell that a learned potential had quenched. A defect's structure is a minimum from a search about one site. It needn't be the lowest there, nor its charge the stable one. The cell has one defect for about 100 O, and a uniform background cancels any charge. Its O are matched to the perfect film's by the least movement, which also names any vacant site, and a distance from the defect is from the nearest of that site and its H. r²SCAN and LAK are meta-GGAs, and HSE06 is a screened hybrid. A hyperfine coupling, as ESR or ENDOR sees it, is between the cell's one unpaired electron and a nucleus, with the atoms at rest, scalar relativity and no spin–orbit coupling. It has an isotropic (Fermi contact) part and a dipolar one, and its principal values include both. The core's polarisation is included for O, and left out for the metals. The nuclear g-factors are 5.586 for ¹H, −0.758 for ¹⁷O, 1.231 for ¹¹⁵In, 1.344 for ⁶⁹Ga and 0.350 for ⁶⁷Zn, from PySCF's table. An atom's spin is that within its own sphere, so the atoms' spins add up to less than one, and H's small sphere holds only about 37% of a neutral H atom's. The spread is the share of the atoms over which the spin lies, by the participation ratio of their spins' sizes. The pattern's standard deviation is that in field of all the ESR lines together, resolved splittings included, from the couplings of all the cell's In, Ga and H, taken as those isotopes, over all directions, at a g of 2 and in a much greater field. It isn't one line's width, and where one nucleus gives most of it, ESR may see separate lines. In, Ga and Zn count as bonded to O within 2.65, 2.35 and 2.5 Å, and to H within 2.45, 2.2 and 2.25, and H to O within 1.3.", "film's_making": "The film is modelled by 8 cubic, periodic and stoichiometric cells of 168 atoms, with no surface and no hydrogen of their own. A learned potential cooled each from a melt, at 10 K/ps from 1,900 to 700 K, in a swollen box that it then released, which left it less dense, with wider voids. r²SCAN relaxed the cells to zero pressure, though a cube keeps a shear stress of about 1 GPa, and aged them: it put a vacancy (neutral, and +2) or a proton at each O, or a hydride beside each metal atom, relaxed, undid that and relaxed again, and kept any form that was over 0.04 eV lower with no O–O or metal–metal bond. A wider search can still find lower ones. A sputtered or ALD film isn't made so, and its structure may differ.", "known_errors": "Such a form is almost never the stable one, and many sites have none. Of about 2,100, 99% lay over the mean of the two neighbouring charges in HSE06, and a neutral H atom by 1.7 to 3.2 eV. In eight small radicals in r²SCAN, each element's largest principal values were on average within 3% of those of PySCF with all electrons. In another, whose spin lies in a p orbital of O, r²SCAN's isotropic part there was 50% too large, and HSE06's 4%. At a Zn with spin in its d shell, the core's term that is left out can exceed the isotropic coupling. In six defects' cells in r²SCAN, four k-points moved the largest isotropic coupling by at most 3%, though in three the gap closed, so a larger cell, which wasn't tried, might not hold the electron so. LAK's and HSE06's values are at r²SCAN's structure, and would differ at their own. No second code has repeated a film.", "lab_check": "Against the largest principal values at ten nuclei, of interstitial Zn in ZnSe, H in CaF₂, muonium in MgO and the radicals ZnH, GaO and InO, HSE06's median miss was 5%, with eight within 30%, which passes our bars of 15% and three quarters. r²SCAN's was 5%, and LAK's 6%. But the only Ga and In among them, in GaO and InO, were 46 and 68% too small in HSE06, 30 and 44% in r²SCAN, and 10 and 12% in LAK. We found no measured coupling of a vacancy, or in a film.", "series": "Hyperfine couplings: single H atoms in oxygen vacancies in amorphous InGaZnO₄ of low density (5.24 g/cm³)", "cell": {"name": "cell 1, site 167", "atoms_with_no_defect": "In24 Ga24 Zn24 O96", "side_Å": 13.43, "film's_density_g/cm³": 5.24}, "charge": "0", "hydrogen_is": "H on metal", "metals_about_the_vacant_site_in_the_perfect_film": "InGaZn", "atoms_within_4_Å_of_the_defect_or_described_below,_by_their_numbers_in_this_cell,_xyz_in_Å": "the vacant site: -1.35 -0.67 0.42; H 167: 0.00 0.00 0.00; Zn 51: 0.44 -1.46 -0.27; Ga 38: -1.61 1.30 1.43; In 23: -3.01 -1.70 -0.70; O 163: -2.40 1.34 -0.32; In 18: -1.19 1.07 -2.03; O 146: -0.19 0.68 2.65; Zn 53: -3.03 -1.38 2.55; O 161: -2.99 0.60 2.39; O 145: 0.25 2.58 -1.41; O 99: 0.34 -0.03 -2.95; Zn 67: 1.86 1.67 -1.75; O 73: -2.26 -0.77 -2.55; O 80: 1.62 -2.73 0.60; O 122: -1.45 -1.92 3.43; O 159: 0.02 -2.80 -1.70; O 112: -3.78 -2.74 1.22; Zn 49: 0.37 3.49 0.23; O 76: -1.04 3.05 1.49; O 144: 1.98 2.80 1.31; O 97: 2.93 0.20 -2.23; Ga 40: -0.68 -0.39 4.09; O 158: -2.78 -3.76 -1.26; In 8: -6.38 -3.02 -0.93; Ga 44: -5.52 -2.56 1.99", "about_this_form": ["A wider search in r²SCAN has since found a lower form at this site and charge."], "electrons": "one more than O²⁻, OH⁻, H⁻ and H₂ need", "spin's_spread": {"r²SCAN": 0.026, "LAK": 0.026, "HSE06": 0.022}, "atom_with_the_most_spin_in_its_sphere": {"r²SCAN": "In 23", "LAK": "In 23", "HSE06": "In 23"}, "nuclei,_which_are_any_H_and_the_atoms_with_the_most_spin_or_contact_density": [{"nucleus": "¹H of atom 167", "neighbours_(and_how_many_O_each_metal_has)": "Zn at 1.55 Å (2 O); nearest O at 2.74 and 2.77 Å", "spin_in_s,_p_and_d": {"r²SCAN": "0.016 0.000 0.000", "LAK": "0.017 0.000 0.000", "HSE06": "0.014 0.000 0.000"}, "isotropic_coupling_MHz": {"r²SCAN": 63.8, "LAK": 67.3, "HSE06": 54.6}, "principal_values_MHz": {"r²SCAN": [61.8, 62.4, 67.2], "LAK": [65.3, 65.9, 70.6], "HSE06": [52.4, 52.9, 58.6]}}, {"nucleus": "¹¹⁵In of atom 23", "neighbours": "O at 2.10, 2.15, 2.20 and 2.32 Å; nearest metal Zn at 3.15 Å", "from_the_defect_Å": 2.25, "in_the_perfect_film": "O at 2.11, 2.12, 2.14, 2.17 and 2.22 Å; nearest metal Zn at 3.12 Å", "moved_from_there_Å": 0.12, "spin_in_s,_p_and_d": {"r²SCAN": "0.208 0.084 -0.001", "LAK": "0.218 0.088 -0.005", "HSE06": "0.241 0.083 0.002"}, "isotropic_coupling_MHz": {"r²SCAN": 6652, "LAK": 6788, "HSE06": 6957}, "principal_values_MHz": {"r²SCAN": [6569, 6576, 6813], "LAK": [6696, 6707, 6962], "HSE06": [6867, 6877, 7126]}}, {"nucleus": "¹⁷O of atom 112", "neighbours_(and_how_many_O_each_metal_has)": "Ga at 1.91 Å (4 O), Zn at 1.97 Å (4 O), Zn at 2.04 Å (4 O), In at 2.32 Å (4 O)", "from_the_defect_Å": 3.29, "in_the_perfect_film": "Ga at 1.94 Å (4 O), Zn at 2.00 Å (4 O), Zn at 2.05 Å (4 O), In at 2.22 Å (5 O)", "moved_from_there_Å": 0.2, "spin_in_s,_p_and_d": {"r²SCAN": "0.012 0.061 0.000", "LAK": "0.012 0.065 0.000", "HSE06": "0.013 0.061 0.000"}, "isotropic_coupling_MHz": {"r²SCAN": -115, "LAK": -115, "HSE06": -117}, "principal_values_MHz": {"r²SCAN": [-103, -103, -138], "LAK": [-104, -104, -138], "HSE06": [-105, -105, -142]}}, {"nucleus": "¹⁷O of atom 73", "neighbours_(and_how_many_O_each_metal_has)": "Ga at 1.95 Å (5 O), In at 2.17 Å (6 O), In at 2.19 Å (5 O), In at 2.20 Å (4 O)", "from_the_defect_Å": 3.11, "in_the_perfect_film": "Ga at 1.97 Å (5 O), In at 2.14 Å (5 O), In at 2.18 Å (6 O), In at 2.20 Å (5 O)", "moved_from_there_Å": 0.05, "spin_in_s,_p_and_d": {"r²SCAN": "0.008 0.051 0.000", "LAK": "0.008 0.052 0.000", "HSE06": "0.009 0.051 0.000"}, "isotropic_coupling_MHz": {"r²SCAN": -72.8, "LAK": -73.3, "HSE06": -76.4}, "principal_values_MHz": {"r²SCAN": [-62.8, -63.2, -92.5], "LAK": [-63.7, -64.0, -92.2], "HSE06": [-66.0, -66.4, -96.7]}}, {"nucleus": "⁶⁷Zn of atom 51", "neighbours": "O at 1.94 and 2.00 Å; H at 1.55 Å; nearest metal In at 2.93 Å", "from_the_defect_Å": 1.55, "in_the_perfect_film": "O at 1.90, 1.95, 2.03 and 2.21 Å; nearest metal Ga at 2.87 Å", "moved_from_there_Å": 1.86, "spin_in_s,_p_and_d": {"r²SCAN": "-0.002 0.006 0.007", "LAK": "-0.004 0.005 0.008", "HSE06": "-0.002 0.007 0.006"}, "isotropic_coupling_MHz": {"r²SCAN": -11.3, "LAK": -17.0, "HSE06": -9.5}, "principal_values_MHz": {"r²SCAN": [-7.8, -12.1, -13.9], "LAK": [-13.3, -18.0, -19.8], "HSE06": [-6.3, -10.4, -12.0]}}, {"nucleus": "⁶⁹Ga of atom 44", "neighbours": "O at 1.80, 1.81, 1.87 and 1.91 Å; nearest metal Zn at 2.81 Å", "from_the_defect_Å": 4.84, "in_the_perfect_film": "O at 1.80, 1.81, 1.87 and 1.94 Å; nearest metal Zn at 2.84 Å", "moved_from_there_Å": 0.12, "spin_in_s,_p_and_d": {"r²SCAN": "0.003 0.004 0.001", "LAK": "0.003 0.004 0.001", "HSE06": "0.003 0.004 0.001"}, "isotropic_coupling_MHz": {"r²SCAN": 60.7, "LAK": 52.7, "HSE06": 51.2}, "principal_values_MHz": {"r²SCAN": [57.4, 57.8, 67.0], "LAK": [49.2, 49.5, 59.3], "HSE06": [47.9, 48.3, 57.4]}}, {"nucleus": "¹¹⁵In of atom 8", "neighbours": "O at 2.07, 2.09, 2.20, 2.22 and 2.32 Å; nearest metal Zn at 2.82 Å", "from_the_defect_Å": 5.71, "in_the_perfect_film": "O at 2.08, 2.10, 2.21, 2.23, 2.29 and 2.63 Å; nearest metal Zn at 2.89 Å", "moved_from_there_Å": 0.04, "spin_in_s,_p_and_d": {"r²SCAN": "0.002 0.000 0.000", "LAK": "0.002 0.000 0.000", "HSE06": "0.002 0.000 0.000"}, "isotropic_coupling_MHz": {"r²SCAN": 59.7, "LAK": 43.5, "HSE06": 51.2}, "principal_values_MHz": {"r²SCAN": [59.2, 59.4, 60.5], "LAK": [43.0, 43.2, 44.2], "HSE06": [50.6, 50.8, 52.1]}}], "ESR_pattern's_standard_deviation_mT": {"whole": {"r²SCAN": 682.8, "LAK": 696.7, "HSE06": 714.0}, "without_the_nucleus_that_adds_most": {"r²SCAN": 10.5, "LAK": 8.1, "HSE06": 8.2}}, "run_times": ["r²SCAN single point with spin, and hyperfine couplings, in VASP (168 atoms): 2,328 s on 16 vCPUs (AMD EPYC).", "LAK single point with spin, and hyperfine couplings, in VASP (168 atoms): 1,881 s on 16 vCPUs (Intel Xeon).", "HSE06 single point with spin, and hyperfine couplings, in VASP (168 atoms): 3,640 s on 32 vCPUs (AMD EPYC)."]}